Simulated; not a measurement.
{"formula": "CsTmZnTe3", "space_group": "Cmcm", "property": "an insulator's band gap by Slater's half-occupation idea, a semilocal stand-in for GW", "method": {"name": "the DFT-1/2 method, starting from the crystal as relaxed in r²SCAN+rVV10", "program": "VASP 6.6.1; Quantum ESPRESSO 7.5 for the free atoms' tabulated potentials", "run_in": "PBEsol-1/2", "in_general": "Ferreira, Marques and Teles's method (2008) adds to PBEsol the change in an atom's potential on losing half an electron, cut off to give the widest gap. It is self-consistent, without spin–orbit coupling. Against Tran and Blaha's measured gaps (2017), ours average 0.3 eV too wide for 32 semiconductors (at worst 1.0), and too narrow for five wide-gap oxides (0.5), seven wide-gap halides (1.0), and copper(I) oxide and halides (0.9). Quantum ESPRESSO's atomic code gives that change in the potential, and VASP the levels. Our own scripts trim the change, add it to the PAW data, choose the shells and radii, and find the band edges.", "caveats": ["Its base functional and its rule for d shells were kept here partly because the alternatives overshot measured gaps further, and this crystal may have been among those compared.", "Our PAW files hold the 4f electrons of Tm in the core, as those of a trivalent ion, so its 4f moments and levels are left out unless a method treats that shell by name."]}, "structure": {"cell": {"a": 4.346, "b": 16.742, "c": 11.509}, "sites": [["Cs", "4c", 0, 0.2549, 0.25], ["Tm", "4a", 0, 0, 0], ["Zn", "4c", 0, 0.5401, 0.25], ["Te", "4c", 0, 0.9419, 0.25], ["Te", "8f", 0, 0.3784, 0.5547]], "relaxed_in": "r²SCAN+rVV10", "starting_structure": "a measured one from the Crystallography Open Database"}, "values": {"band_gap_in_PBEsol-1/2_in_eV": 2.52, "excess_of_the_least_direct_gap_over_the_band_gap_in_PBEsol-1/2_in_eV": 0}, "notes_on_the_results": {"notes": ["Band gap in PBEsol-1/2, by VASP, on the structure that r²SCAN+rVV10 gave: 2.52 eV, direct, at Γ.", "In plain PBEsol, the valence top's projection on the atoms' orbitals is 88% Te p. Half an electron was taken from Te 5p.", "The radius was scanned on a coarser k-mesh, where plain PBEsol gives a gap of 1.27 eV. With Te 5p's potential cut off at 1.81, 2.12 and 2.47 Å, the gap is 2.35, 2.52 and 2.34 eV, so 2.11 Å was taken, at the peak of a curve through those.", "With the correction, the projection is 87% Te p at the valence top, and 35% Tm d, 28% Zn s and 10% Tm s at the conduction bottom.", "Band gap in r²SCAN+rVV10 itself, by our DFT code in the ground state: 1.72 eV, direct, at Γ."]}, "run_times": {"this_calculation": ["VASP, PBEsol-1/2 ground state and band-edge search, with the coarser runs that choose the correction (12 atoms, 24 k-points): 2.5 min on 16 vCPUs (Intel Xeon)."]}}